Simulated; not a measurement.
{"formula": "Y3NiIn2Ga3", "space_group": "P-62m", "property": "orbital make-up of the electronic states", "method": {"name": "r²SCAN, with Löwdin's projections of the states", "program": "our DFT code", "known_error": "In our tests on 61 crystals, our DFT code and VASP agreed within 0.05 eV on a centre and 1 point on a share nine times in ten, but another choice of orbitals often changes a share by 10 to 60% of itself, and typically moves a centre by 0.1 eV, or by 0.3 for an early metal's d and 0.7 for a metal's p."}, "notes": ["Our DFT code projects the states on free atoms' orbitals, made orthogonal by Löwdin's method, and our own script averages over energy, so counts and shares are approximate.", "A shell's centre is the mean energy of the middle 80% of its filled states, over all its element's atoms, and its marks are the means around their 10% and 90% points. Its count includes its share of the bonds, so a formally empty shell has one too.", "Energies are from the Fermi level, and states are counted down to −12 eV, or −17 for Y 4d, In 5s, In 5p, Ga 4s and Ga 4p. A shell may have gaps between its marks, so its centre is a mean and needn't be a level. Weight in a distant band can pull a mark far out, and the centre too.", "Densities of states are of both spins, and are converged to about 5%, except beside narrow peaks and in dips. Those at the Fermi level are averaged over about 0.1 eV, so beside a steep edge they take in its tail.", "The rest of the states lies in shells that aren't named, such as most elements' outer s, or in no orbital, as between the atoms. Most metals' empty p shells aren't projected on, so their neighbours' counts and shares take in part of that weight.", "The d shell of Y is wide enough to take in part of the neighbours' states, so its weight in the filled states and at the Fermi level can be too high.", "These states are calculated without spin–orbit coupling, which would split In 5p."], "values": {"filled_shells": {"Y 4d": {"electrons_per_atom": 2.1, "centre_eV": -2.19, "lower_mark_eV": -6.3, "upper_mark_eV": -0.5}, "Ni 3d": {"electrons_per_atom": 8.8, "centre_eV": -2.12, "lower_mark_eV": -2.8, "upper_mark_eV": -1.3}, "In 5s": {"electrons_per_atom": 1.0, "centre_eV": -6.08, "lower_mark_eV": -8.4, "upper_mark_eV": -3.0}, "In 5p": {"electrons_per_atom": 2.3, "centre_eV": -2.42, "lower_mark_eV": -6.7, "upper_mark_eV": -0.7}, "Ga 4s": {"electrons_per_atom": 1.1, "centre_eV": -6.72, "lower_mark_eV": -9.2, "upper_mark_eV": -2.9}, "Ga 4p": {"electrons_per_atom": 2.3, "centre_eV": -3.1, "lower_mark_eV": -7.2, "upper_mark_eV": -0.9}}, "states_at_the_fermi_level_per_eV_per_atom": 0.38, "mean_states_per_eV_per_atom_in_ranges_from_the_fermi_level": {"−1.5 to 0 eV": 0.58, "−0.3 to 0 eV": 0.27, "0 to 0.3 eV": 0.44, "0 to 1.5 eV": 0.44}, "shares_at_the_fermi_level_percent": {"Y 4d": 40, "Ni 3d": 16, "Ga 4p": 16, "In 5p": 13, "Ga 4s": 9, "In 5s": 3, "the rest": 4}, "states_at_the_fermi_level_per_eV_per_atom_of_its_element": {"Y 4d": 0.45, "Ni 3d": 0.55, "In 5s": 0.046, "In 5p": 0.22, "Ga 4s": 0.096, "Ga 4p": 0.18}}, "structure": {"cell": {"a": 7.14, "c": 4.316}, "sites": [["Y", "3f", 0.3837, 0, 0], ["Ni", "1a", 0, 0, 0], ["In", "2d", "1/3", "2/3", 0.5], ["Ga", "3g", 0.7763, 0, 0.5]], "relaxed_in": "r²SCAN", "starting_structure": "a calculated one from the Alexandria database"}, "ground_state": {"method": "r²SCAN", "program": "our DFT code", "energy_above_hull_meV_per_atom": 113, "magnetic_order": "none"}, "notes_on_the_results": {"notes": ["Within 1.5 eV of the Fermi level the density of states, per eV and atom and averaged over about 0.1 eV, is highest (0.97) at −1.10 eV. Within 1.5 eV of the Fermi level it is lowest (0.24) at +1.45 eV."]}, "run_times": {"this_property": ["Our DFT code, r²SCAN single point with density of states (9 atoms, 288 k-points, 1,815-point k-mesh for the density of states): 18 s on 16 vCPUs (AMD EPYC)."]}}